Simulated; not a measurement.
{"formula": "Cs2CoO3", "space_group": "Cmce", "property": "band gap", "method": {"name": "HSE06, without phonons or spin–orbit coupling", "program": "dft", "known_error": "In our tests on 44 magnetic insulators of 3d metals, HSE06 missed the measured gap, mostly an edge of absorption, by 0.7 eV on average, and was usually too wide."}, "notes": ["Whether the gap is direct is judged in the zone of the magnetic cell, which is twice as large as the crystal's primitive cell and folds its bands.", "Excitations within a partly filled d shell can absorb light far below this gap.", "The remaining notes are on the crystal's structure and ground state.", "r²SCAN+U can choose the wrong magnetic order, or give one to a crystal that really has none."], "structure": {"cell": {"a": 5.995, "b": 12.58, "c": 13.794}, "sites": [["Cs", "8f", 0, 0.0562, 0.1395], ["Cs", "8f", 0, 0.1377, 0.574], ["Co", "8f", 0, 0.2396, 0.3239], ["O", "8e", 0.25, 0.2659, 0.25], ["O", "8f", 0, 0.1044, 0.3563], ["O", "8f", 0, 0.1767, 0.9252]], "relaxed_in": "r²SCAN+U (U = 2.3 eV on Co)", "starting_structure": "a calculated one from the Materials Project"}, "values": {"band_gap_eV": 3.04, "gap_type": "indirect", "least_direct_gap_eV": 3.09, "sizes_of_the_largest_moments_within_atomic_spheres_μB": {"Co": 2.96, "O": 0.5}}, "ground_state": {"method": "r²SCAN+U", "program": "dft", "energy_above_hull_meV_per_atom": 0, "band_gap_eV": 1.81, "magnetic_order": "antiferromagnetic"}, "run_times": {"this_property": ["HSE06 single point with band energies (48 atoms, 6 k-points, bands at 7 k-points, spin-polarised): 2.8 min on 32 vCPUs (AMD EPYC)."]}}